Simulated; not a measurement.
{"formula": "CoNi14Cu", "space_group": "Amm2", "property": "Bader charges", "method": {"name": "r²SCAN, with Bader's analysis of the density", "program": "our DFT code", "known_error": "In our tests on over 100 crystals, our DFT code's and VASP's mean charges of an element differed by 0.01 e in the median, and by about 0.3 e at most, in perchlorates, where our DFT code's match a calculation with all the electrons."}, "notes": ["Sites are numbered by element in the order of the structure's list, and are given only where an element's atoms differ by 0.05 e or more.", "A Bader charge is not an oxidation state: in a salt it's usually smaller, and in an alloy it also counts how the atoms share the space.", "Our own script averages the atoms' charges, and gives any maximum of the density on a bond between two like atoms of a non-metal or metalloid to those atoms.", "Electrons between the atoms, as in an electride, count as an atom's unless the density has a maximum there.", "The remaining notes are on the crystal's structure and ground state.", "r²SCAN puts the magnetic metals Cr, Fe and Co too low in energy beside many of their compounds, so one that has been made can seem unstable, most of all where that element is among its competing phases.", "r²SCAN can give a metal moments that are too large, or that the real one lacks, and can choose the wrong order."], "structure": {"cell": {"a": 8.073, "b": 4.941, "c": 8.514}, "sites": [["Co", "2a", 0, 0, 0], ["Ni", "2b", 0.5, 0, 0.1639], ["Ni", "2b", 0.5, 0, 0.6634], ["Ni", "4c", 0.2488, 0, 0.8324], ["Ni", "4c", 0.251, 0, 0.3311], ["Ni", "4d", 0, 0.2489, 0.7491], ["Ni", "4e", 0.5, 0.2495, 0.9134], ["Ni", "8f", 0.2501, 0.2495, 0.0817], ["Cu", "2a", 0, 0, 0.4987]], "relaxed_in": "r²SCAN", "starting_structure": "a calculated one from the Alexandria database"}, "values": {"mean_charges_e": {"Co": 0.21, "Ni": -0.01, "Cu": 0.0}, "charges_of_unlike_sites_e": {"Ni1": 0.01, "Ni2": -0.02, "Ni3": -0.02, "Ni4": 0.02, "Ni5": -0.05, "Ni6": -0.02, "Ni7": -0.01}, "mean_basin_volumes_Å3": {"Co": 10.4, "Ni": 10.6, "Cu": 10.5}}, "ground_state": {"method": "r²SCAN", "program": "our DFT code", "energy_above_hull_meV_per_atom": 37, "magnetic_order": "ferromagnetic"}, "run_times": {"this_property": ["Our DFT code, r²SCAN single point with Bader charges (16 atoms, 1,372 k-points, spin-polarised): 6.0 min on 16 vCPUs (Intel Xeon)."]}}